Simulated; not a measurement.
{"formula": "NiAlAs", "space_group": "F-43m", "property": "orbital make-up of the electronic states", "method": {"name": "r²SCAN, with Löwdin's projections of the states", "program": "our DFT code", "known_error": "In our tests on 61 crystals, our DFT code and VASP agreed within 0.05 eV on a centre and 1 point on a share nine times in ten, but another choice of orbitals often changes a share by 10 to 60% of itself, and typically moves a centre by 0.1 eV, or by 0.3 for an early metal's d and 0.7 for a metal's p."}, "notes": ["Our DFT code projects the states on free atoms' orbitals, made orthogonal by Löwdin's method, and our own script averages over energy, so counts and shares are approximate.", "A shell's centre is the mean energy of the middle 80% of its filled states, over all its element's atoms, and its marks are the means around their 10% and 90% points. Its count includes its share of the bonds, so a formally empty shell has one too.", "Energies are from the Fermi level, and states are counted down to −12 eV, or −17 for Al 3p, As 4s and As 4p. A shell may have gaps between its marks, so its centre is a mean and needn't be a level. Weight in a distant band can pull a mark far out, and the centre too.", "Densities of states are of both spins, and are converged to about 5%, except beside narrow peaks and in dips. Those at the Fermi level are averaged over about 0.1 eV, so beside a steep edge they take in its tail.", "The rest of the states lies in shells that aren't named, such as most elements' outer s, or in no orbital, as between the atoms. Most metals' empty p shells aren't projected on, so their neighbours' counts and shares take in part of that weight."], "structure": {"cell": {"a": 5.616}, "sites": [["Ni", "4a", 0, 0, 0], ["Al", "4c", 0.25, 0.25, 0.25], ["As", "4d", 0.75, 0.75, 0.75]], "relaxed_in": "r²SCAN", "starting_structure": "a calculated one from the Open Quantum Materials Database"}, "values": {"filled_shells": {"Ni 3d": {"electrons_per_atom": 8.9, "centre_eV": -3.1, "lower_mark_eV": -4.9, "upper_mark_eV": -1.9}, "Al 3p": {"electrons_per_atom": 1.9, "centre_eV": null, "lower_mark_eV": null, "upper_mark_eV": -1.9}, "As 4s": {"electrons_per_atom": 1.5, "centre_eV": -12.44, "lower_mark_eV": -13.9, "upper_mark_eV": -5.7}, "As 4p": {"electrons_per_atom": 3.7, "centre_eV": -5.14, "lower_mark_eV": -8.1, "upper_mark_eV": -1.6}}, "states_at_the_fermi_level_per_eV_per_atom": 0.21, "mean_states_per_eV_per_atom_in_ranges_from_the_fermi_level": {"−1.5 to 0 eV": 0.21, "−0.3 to 0 eV": 0.17, "0 to 0.3 eV": 0.22, "0 to 1.5 eV": 0.39}, "shares_at_the_fermi_level_percent": {"Ni 3d": 43, "As 4p": 16, "As 4s": 7, "Al 3p": 6, "the rest": 28}, "states_at_the_fermi_level_per_eV_per_atom_of_its_element": {"Ni 3d": 0.27, "Al 3p": 0.037, "As 4s": 0.044, "As 4p": 0.1}}, "ground_state": {"method": "r²SCAN", "program": "our DFT code", "energy_above_hull_meV_per_atom": 81, "magnetic_order": "none"}, "notes_on_the_results": {"notes": ["Part of Al 3p lies far down, among the s bands, which pull its lower mark down to −13.2 eV, and can pull its centre too, which comes out at −5.94 eV, so neither is given as a value.", "Within 1.5 eV of the Fermi level the density of states, per eV and atom and averaged over about 0.1 eV, is highest (0.59) at +0.95 eV. Within 1.5 eV of the Fermi level it is lowest (0.11) at −0.35 eV."]}, "run_times": {"this_property": ["Our DFT code, r²SCAN single point with density of states (3 atoms, 11×11×11 k-mesh, 20×20×20 k-mesh for the density of states): 6 s on 4 vCPUs (AMD EPYC)."]}}